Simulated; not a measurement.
{"formula": "Ti2MnIr2CuGa2", "space_group": "P-4m2", "property": "orbital make-up of the electronic states", "method": {"name": "r²SCAN, with Löwdin's projections of the states", "program": "our DFT code", "known_error": "In our tests on 61 crystals, our DFT code and VASP agreed within 0.05 eV on a centre and 1 point on a share nine times in ten, but another choice of orbitals often changes a share by 10 to 60% of itself, and typically moves a centre by 0.1 eV, or by 0.3 for an early metal's d and 0.7 for a metal's p."}, "notes": ["Our DFT code projects the states on free atoms' orbitals, made orthogonal by Löwdin's method, and our own script averages over energy, so counts and shares are approximate.", "A shell's centre is the mean energy of the middle 80% of its filled states, over all its element's atoms, and its marks are the means around their 10% and 90% points. Its count includes its share of the bonds, so a formally empty shell has one too.", "Energies are from the Fermi level, and states are counted down to −12 eV, or −17 for Ti 3d, Ga 4s and Ga 4p. A shell may have gaps between its marks, so its centre is a mean and needn't be a level. Weight in a distant band can pull a mark far out, and the centre too.", "Densities of states are of both spins, and are converged to about 5%, except beside narrow peaks and in dips. Those at the Fermi level are averaged over about 0.1 eV, so beside a steep edge they take in its tail.", "The rest of the states lies in shells that aren't named, such as most elements' outer s, or in no orbital, as between the atoms. Most metals' empty p shells aren't projected on, so their neighbours' counts and shares take in part of that weight.", "These states are calculated without spin–orbit coupling, which would split Ir 5d.", "The remaining notes are on the crystal's structure and ground state.", "r²SCAN can give a metal moments that are too large, or that the real one lacks, and can choose the wrong order."], "structure": {"cell": {"a": 4.097, "c": 6.716}, "sites": [["Ti", "2g", 0, 0.5, 0.2572], ["Mn", "1a", 0, 0, 0], ["Ir", "1b", 0.5, 0.5, 0], ["Ir", "1d", 0, 0, 0.5], ["Cu", "1c", 0.5, 0.5, 0.5], ["Ga", "2g", 0, 0.5, 0.7455]], "relaxed_in": "r²SCAN", "starting_structure": "a calculated one from the Open Quantum Materials Database"}, "values": {"filled_shells": {"Ti 3d": {"electrons_per_atom": 2.9, "centre_eV": -2.45, "lower_mark_eV": -5.4, "upper_mark_eV": -0.4}, "Mn 3d": {"electrons_per_atom": 5.6, "centre_eV": -3.05, "lower_mark_eV": -4.7, "upper_mark_eV": -1.1}, "Ir 5d": {"electrons_per_atom": 8.0, "centre_eV": -3.4, "lower_mark_eV": -5.2, "upper_mark_eV": -1.7}, "Cu 3d": {"electrons_per_atom": 9.7, "centre_eV": -3.48, "lower_mark_eV": -4.6, "upper_mark_eV": -2.2}, "Ga 4s": {"electrons_per_atom": 1.2, "centre_eV": -7.77, "lower_mark_eV": -9.5, "upper_mark_eV": -2.7}, "Ga 4p": {"electrons_per_atom": 2.7, "centre_eV": -3.9, "lower_mark_eV": -6.5, "upper_mark_eV": -0.8}}, "states_at_the_fermi_level_per_eV_per_atom": 0.29, "mean_states_per_eV_per_atom_in_ranges_from_the_fermi_level": {"−1.5 to 0 eV": 0.52, "−0.3 to 0 eV": 0.43, "0 to 0.3 eV": 0.31, "0 to 1.5 eV": 0.63}, "shares_at_the_fermi_level_percent": {"Ti 3d": 40, "Mn 3d": 19, "Ir 5d": 16, "Ga 4p": 12, "Cu 3d": 5, "Ga 4s": 1, "the rest": 7}, "states_at_the_fermi_level_per_eV_per_atom_of_its_element": {"Ti 3d": 0.47, "Mn 3d": 0.45, "Ir 5d": 0.18, "Cu 3d": 0.11, "Ga 4s": 0.013, "Ga 4p": 0.14}}, "ground_state": {"method": "r²SCAN", "program": "our DFT code", "energy_above_hull_meV_per_atom": 54, "magnetic_order": "antiferromagnetic"}, "notes_on_the_results": {"notes": ["Within 1.5 eV of the Fermi level the density of states, per eV and atom and averaged over about 0.1 eV, is highest (1.19) at the upper end of that range. Within 1.5 eV of the Fermi level it is lowest (0.24) at +0.10 eV."]}, "run_times": {"this_property": ["Our DFT code, r²SCAN single point with density of states (16 atoms, 270 k-points, 1,280-point k-mesh for the density of states, spin-polarised): 2.4 min on 16 vCPUs (AMD EPYC)."]}}